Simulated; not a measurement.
{"property": "binding energies and charge levels of a defect pair", "host": "wurtzite GaN", "formula": "GaN", "space_group": "P6_3mc", "defect": "Be on a site of Ga next to an interstitial H", "symbol": "Be_Ga–H_i", "method": "The defects' values and the gaps are calculated by DFT, and not measured. The main ones are the hybrid HSE06's, with r²SCAN's beside them where those were obtained. The program is the DFT code, a plane-wave PAW code, at 420 eV, with one mean-value k-point in each supercell. In every functional the cell is held at r²SCAN's lattice, and the host's sites and the distances between them are r²SCAN's. At each charge r²SCAN relaxed many starts in the small cell (sites, bonds made or broken, spins and random moves), and the best of those in the main cell. HSE06 then relaxed the best few at the charges that might be stable, with further starts where a carrier might settle on one atom. Charged cells have Kumagai and Oba's correction (Phys. Rev. B 89, 195205), by our own code, with the static permittivity. Band edges are the perfect crystal's in the same functional, a hybrid's from a coarse mesh plus r²SCAN's change to a fine one, and they aren't shifted to the measured gap. As a check of the size, r²SCAN's lowest structures were relaxed again in the large cell. There is no spin–orbit coupling, dispersion term or vibrational energy. Each run's spin is collinear and fixed. Open shells with no net spin were tried only on dangling bonds in a covalent crystal, or where some moments had turned over by themselves. Holes on separate anions were mostly tried only with parallel spins, so their net spin is undecided.", "known_error": "Against 60 measured levels of pairs, most of them in Si and none a deep one in an oxide, this method's HSE06 missed by 0.09 eV on average and by at most 0.42, so close levels or spins may be in the wrong order, and 14 of the 60 came out metastable or at or beyond a band's edge. Against 18 measured binding energies HSE06 missed by 0.21 eV on average and by at most 0.74, nearly always binding too strongly. Other functionals' values weren't checked against measurements. Levels in wide-gap oxides and nitrides are probably less sure, since they move with the share of exact exchange. The large cell moved about 95% of r²SCAN's levels and bindings by 0.09 eV or less, though it tends to move a layered host's further. Searching 61 defects again, with three times the random moves, found a lower state in HSE06 for 5 of them, by 0.2 to 0.5 eV, and at 7 of 183 stable charges.", "definitions": "The two parts are nearest neighbours of their kinds of site, and an interstitial lies beside its partner or on an atom beside it. A binding energy is the separate parts' energy less the pair's, so it's positive where they attract. At a fixed charge the parts share it in the cheapest way that their counted states allow, which may leave a hole (h⁺) or an electron (e⁻) to the crystal. At a given Fermi level each has its own stable charge, and electrons come and go at that level. A neutral defect is the lowest of its neutral state and its charged ones with their carriers given to the crystal, at the band's edge or self-trapped. Each charge has the lowest sites, shape and spin that were found for it, so a level may join states on unlike sites. Levels are thermodynamic. Stable charges, structures and unlabelled values are HSE06's. A level at or just beyond an edge is of a localised state, and may lie inside the real gap, above all where HSE06's is too narrow. Another functional's values are for the same charges, from its own valence band, and may lie outside its own gap. They're left out where no such state was obtained in it, or its lowest isn't counted. A state isn't counted if a carrier has over 30% of its weight spread on the far half of the atoms, so shallow, hydrogen-like levels are missing, and such a donor or acceptor shows as charged across the gap. Nor is one in which the host breaks down at an extreme charge, by joining its anions with more holes than the parts bring or by further atoms leaving their sites, though most that have a milder charge's shape do count, as do most pairs with v_O at +2. Such states weren't searched in full. A state's energy is its cell's less the perfect cell's, with its electrons exchanged at the valence band's top and no reservoir for its atoms. Its nearest atoms are in Å from its middle. An atom's moment is the spin in its share of the cell, which can be a neighbour's dangling bond's. A small v is a vacancy.", "notes_with_values_in_HSE06_unless_they_name_another_method": [], "band_gap_eV": {"HSE06": 3.2, "r2SCAN": 2.35}, "binding_energies": {"at_fixed_charge": [{"reaction": "Be_Ga(-1) + H_i(+1) → Be_Ga–H_i(0)", "binding_eV": {"HSE06": 1.82, "r2SCAN": 1.75, "r2SCAN_in_the_large_cell": 1.76}}], "by_fermi_level_in_HSE06": [{"fermi_level": "the valence band's top", "reaction": "Be_Ga(0) + H_i(+1) + e⁻ → Be_Ga–H_i(0)", "binding_eV": {"HSE06": 1.41}}, {"fermi_level": "mid-gap", "reaction": "Be_Ga(-1) + H_i(+1) → Be_Ga–H_i(0)", "binding_eV": {"HSE06": 1.82}}, {"fermi_level": "the conduction band's bottom", "reaction": "Be_Ga(-1) + H_i(-1) → Be_Ga–H_i(0) + 2 e⁻", "binding_eV": {"HSE06": 1.09}}], "between_neutral_defects_in_HSE06": {"binding_eV": {"HSE06": 4.61}, "with_their_carriers_in_the_crystal": ["H_i(+1)"]}}, "stable_charges_in_HSE06": [0], "charge_transition_levels": [], "parts_alone": {"Be_Ga": {"stable_charges_in_HSE06": [0, -1], "charge_transition_levels": [{"transition": "(0/-1)", "above_valence_band_eV": {"HSE06": 0.41, "r2SCAN": -0.09}, "below_conduction_band_in_HSE06_eV": 2.79}]}, "H_i": {"stable_charges_in_HSE06": [1, -1], "charge_transition_levels": [{"transition": "(+1/-1)", "above_valence_band_eV": {"HSE06": 2.83, "r2SCAN": 2.22, "r2SCAN_in_the_large_cell": 2.22}, "below_conduction_band_in_HSE06_eV": 0.37}], "levels_of_metastable_charges_between": [{"transition": "(0/-1)", "above_valence_band_eV": {"HSE06": 2.01, "r2SCAN": 1.48}, "below_conduction_band_in_HSE06_eV": 1.18}]}}, "states": [{"method": "HSE06", "charge": 0, "stable_for_fermi_levels_eV": [0.0, 3.2], "net_spin_μB": 0, "structure": "One H lies between the sites, with 1 N at 1.01 Å. One Be lies 0.65 Å from a 4-fold site of Ga, with 3 N at 1.70 to 1.71 Å and 1 H at 1.83 Å. Those two atoms are 1.83 Å apart.", "energy_eV": {"HSE06": 3674.251}, "of_which_Kumagai_Oba_correction_eV": 0, "nearest_atoms": ["H 0.00 0.01 0.91", "Be 0.00 -0.01 -0.91", "N 0.00 0.00 1.92", "N -1.48 -0.86 -0.93", "N 1.48 -0.86 -0.93", "N 0.00 1.70 -0.93", "Ga 0.00 1.88 2.38", "Ga -1.63 -0.95 2.38", "Ga 1.63 -0.95 2.38", "N 0.00 0.00 -3.51", "Ga 1.60 -0.93 -2.88", "Ga -1.60 -0.93 -2.88", "Ga 0.00 1.84 -2.88"], "next_state_found": {"method": "HSE06", "higher_by_eV": {"HSE06": 0.07}, "net_spin_μB": 0, "structure": "One Be lies 0.61 Å from a 4-fold site of Ga, with 3 N at 1.70 Å and 1 H at 1.80 Å. One H lies between the sites, with 1 N at 1.01 Å. Those two atoms are 1.80 Å apart."}}], "search": {"charges_tried": [-2, -1, 0, 1, 2], "r2SCAN_relaxations_in_the_small_cell": 276, "r2SCAN_relaxations_in_the_main_cell": 18, "HSE06_relaxations": 4}, "host_crystal": {"lattice": "relaxed in r²SCAN", "primitive_cell_Å": ["3.1830 0.0000 0.0000", "-1.5915 2.7566 0.0000", "0.0000 0.0000 5.1833"], "atoms_Å": ["Ga 0.0000 1.8377 0.0001", "Ga 1.5915 0.9189 2.5917", "N 0.0000 1.8377 1.9530", "N 1.5915 0.9189 4.5447"], "static_permittivity_in_r2SCAN_xx_yy_zz": [9.6, 9.6, 10.6], "supercells": {"small": {"atoms": 72, "nearest_image_Å": 9.9}, "main": {"atoms": 156, "nearest_image_Å": 12.6, "matrix": [[3, -1, 1], [-2, -3, 2], [1, -2, -2]], "k_point": [0.23, 0.27, 0.25]}, "large": {"atoms": 312, "nearest_image_Å": 16.4}}}, "run_times": ["search of many r²SCAN relaxations, four at a time, in the small cell, 9 runs (72 to 73 atoms): 677 to 1,285 s each on 16 vCPUs (AMD EPYC).", "r²SCAN relaxation, in the main cell, 19 runs: 49 to 461 s each on 8 vCPUs (AMD EPYC).", "HSE06 band edges, in the primitive cell (4 atoms): 11 s on 32 vCPUs (AMD EPYC).", "r²SCAN band edges, in the primitive cell, 2 runs (4 atoms): 6 to 9 s each on 32 vCPUs (AMD EPYC).", "HSE06 relaxation, in the main cell, 5 runs: 6 to 27 s each on one H100.", "r²SCAN relaxation, in the large cell: 58 s on 32 vCPUs (AMD EPYC).", "r²SCAN relaxation, in the large cell: 5 s on one H100."]}